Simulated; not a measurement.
{"formula": "Sr2Mg2Zn3", "space_group": "C2/m", "property": "plasma frequency and Fermi velocity", "method": {"name": "r²SCAN", "program": "The DFT code and BoltzTraP2 26.3.1", "known_error": "In our tests on 28 metals, its plasma frequencies missed the measured ones by 13% in the median and were mostly too high, most of all in the magnets Fe and FeSn, at 1.7 and 2.6 times the measured."}, "notes": ["BoltzTraP2 interpolated the bands from 14688 irreducible k-points. The sums over the Fermi surface are at 300 K, without spin–orbit coupling. The plasma frequency is Drude's, unscreened. All electrons are taken to have one mean free path λ, which isn't calculated. Correlations that make electrons heavier are left out."], "values": {"plasma_frequency_eV": 4.07, "rms_fermi_velocity_1e5_m_per_s": 6.02, "resistivity_times_mean_free_path_1e-16_ohm_m2": 19.0, "lowest_plasma_frequency_eV": 3.38, "highest_plasma_frequency_eV": 4.73, "resistivity_times_mean_free_path_along_best_axis_1e-16_ohm_m2": 14.6, "resistivity_times_mean_free_path_along_worst_axis_1e-16_ohm_m2": 26.9}, "structure": {"cell": {"a": 9.348, "b": 5.266, "c": 8.424, "beta": 121.47}, "sites": [["Sr", "4i", 0.2562, 0, 0.8396], ["Mg", "4i", 0.1791, 0, 0.377], ["Zn", "2a", 0, 0, 0], ["Zn", "4i", 0.4883, 0, 0.3383]], "relaxed_in": "r²SCAN", "starting_structure": "a calculated one from the Alexandria database"}, "ground_state": {"method": "r²SCAN", "program": "dft", "energy_above_hull_meV_per_atom": 86, "magnetic_order": "none"}, "notes_on_the_results": {"notes": ["The plasma frequency is 4.73 eV at 7° from the normal to the ab plane, 3.99 at 7° from a and 3.38 along b, with a root mean square of 4.07. On their own k-mesh, these sums have 0.44 states per eV and atom at the Fermi level.", "The resistivity times λ is 14.6 × 10⁻¹⁶ Ω m² at 7° from the normal to the ab plane, 19.3 at 7° from a and 26.9 along b, with a harmonic mean of 19.0."]}, "run_times": {"this_property": ["r²SCAN single point with band energies, 16 runs (7 atoms, 240 k-points): from 8 s (bands at 320 k-points) to 51 s (bands at 2,937 k-points) on 16 vCPUs, summing to 6.4 min.", "BoltzTraP2, band interpolation and Boltzmann transport, 4 runs (7 atoms, 4 bands): from 5 s (128 irreducible k-points) to 32 s (2,452 irreducible k-points) on 4 vCPUs (AMD EPYC), summing to 49 s.", "BoltzTraP2, band interpolation and Boltzmann transport, 2 runs (7 atoms, 4 bands): 1.8 min (6,780 irreducible k-points) and 11 min (14,688 irreducible k-points) on 32 vCPUs.", "Together these used 8.7 vCPU-hours."]}}